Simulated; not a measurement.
{"formula": "BaSrMgAs2", "space_group": "Cmc2_1", "property": "second-order optical susceptibility", "method": {"name": "r²SCAN perturbation theory to third order, for the electrons at low frequency with the ions held, on the structure from r²SCAN+rVV10", "program": "The DFT code, with our own scripts for the figures over directions", "known_error": "In our tests on CdTe, ZnGeP₂, GaAs and ZnO, whose gaps in r²SCAN are under 1.5 eV, the largest entries were 1.2, 1.2, 1.35 and 3.2 times those measured with infrared light (ZnO's by Zu et al., arXiv:2304.14532), and a smaller entry was far rougher."}, "notes": ["The response has local fields but no excitons, and keeps r²SCAN's own gap, which is about 1.3 eV on its k-mesh, though a mesh can miss the band edges.", "d is half of χ⁽²⁾, in Voigt's notation with x, y and z along a, b and c. Symmetry, and Kleinman's at low frequency, gives the entries that aren't listed, and all change sign in the inverted crystal.", "A powder's d is Kurtz and Perry's root mean square over orientations, which ignores phase matching. The largest d is a size, without its sign.", "The remaining notes are on the crystal's structure and ground state.", "The gap in r²SCAN+rVV10 is typically 20 to 30% too narrow, by our tests."], "values": {"powder_d_pm_per_V": 9.04, "largest_d_with_pump_and_harmonic_polarised_alike_pm_per_V": 21.9, "light_polarised_for_that_d": "along c", "d_pm_per_V": {"d33": -21.9, "d32": 5.31, "d31": 1.69}, "refractive_indices_for_light_polarised": {"along a": 2.791, "along b": 2.773, "along c": 2.789}, "miller_ratio_pm_per_V": 0.029}, "structure": {"cell": {"a": 4.53, "b": 17.522, "c": 7.593}, "sites": [["Ba", "4a", 0, 0.2026, 0], ["Sr", "4a", 0, 0.0322, 0.3169], ["Mg", "4a", 0, 0.4079, 0.1643], ["As", "4a", 0, 0.1644, 0.5801], ["As", "4a", 0, 0.4435, 0.522]], "relaxed_in": "r²SCAN+rVV10", "starting_structure": "a calculated one, made by putting other elements into a structure from the Materials Project or the Crystallography Open Database and relaxing it with the learned potential PET-OMat"}, "ground_state": {"method": "r²SCAN+rVV10", "program": "dft", "energy_above_hull_meV_per_atom": 0, "magnetic_order": "none"}, "notes_on_the_results": {"notes": ["Miller's ratio is the powder's d over the cube of the mean linear susceptibility. The run bounds its own numerical error at 0.02 pm/V in an entry of d."]}, "run_times": {"this_property": ["r²SCAN DFPT Raman tensors and χ⁽²⁾ with their ground state (10 atoms, 75 k-points, 600-point k-mesh for the density and further k-points of its own for the field's response): 10 min on 16 vCPUs (Intel Xeon)."]}}